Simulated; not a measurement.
{"formula": "Ca4MgSi2N6", "space_group": "Fddd", "property": "point defect", "of": {"defect": "Ca on Mg's site"}, "method": {"name": "HSE06 supercell at one k-point, with the atoms held where r²SCAN left them after a search in PBEsol, and corrected for its size", "program": "VASP 6.6.1, with our DFT code for the band gap and the permittivities, and pydefect 0.10.1 for the correction"}, "notes": ["Charges from +2 to −4 were calculated, in a supercell of 78 atoms whose images lie 9.6 Å apart. There, at one mean-value k-point, away from Γ, VASP relaxed 20 defect structures with PBEsol, and then, with r²SCAN, the best at each charge that the defect held. A relaxation stops, often at its first step in the second functional, once it is predicted to gain under 4 meV more in the first or 8 meV in the second, and that gain is counted. One that runs out of steps may have up to 50 meV left. The size correction (after Kumagai and Oba) uses a static permittivity of 13 to 35 by axis.", "An electron that might trap itself beside it wasn't sought. Only the nearest neighbours are listed, so longer bonds may be left out.", "The remaining notes are on the crystal's structure and ground state.", "The gap in r²SCAN is typically 20 to 30% too narrow, by our tests."], "caution": "Some of these results are doubtful; see the notes after them.", "structure": {"origin_choice": 2, "cell": {"a": 7.559, "b": 9.624, "c": 19.273}, "sites": [["Ca", "16g", 0.125, 0.125, 0.2876], ["Ca", "16g", 0.125, 0.125, 0.4729], ["Mg", "8a", 0.125, 0.125, 0.125], ["Si", "16e", 0.4682, 0.125, 0.125], ["N", "16f", 0.125, 0.4852, 0.125], ["N", "32h", 0.0884, 0.371, 0.4481]], "relaxed_in": "r²SCAN", "starting_structure": "a guess, made by putting other elements into another crystal's structure, and relaxing or resizing it with learned potentials"}, "values": {"host_band_gap_eV": 3.65, "stable_charges": null, "transition_levels": [{"charges": "+1/0", "above_valence_band_eV": null, "below_conduction_band_eV": null}]}, "ground_state": {"method": "r²SCAN", "program": "our DFT code", "energy_above_hull_meV_per_atom": 0, "magnetic_order": "none"}, "notes_on_the_results": {"notes": ["VASP then ran HSE06 on four of the defect's structures and on the perfect cell, with the atoms held. Those are the states that were stable in r²SCAN or might become so, and the hybrid hasn't tested any other charge. The valence-band top is the perfect cell's highest level, moved by r²SCAN's step from its k-point to the true top, and the gap of 3.6 eV is HSE06's by our DFT code.", "The study in r²SCAN has these doubts. A hole traps itself beside it by 0.28 eV, and in the perfect crystal by perhaps 0.16 eV, so the defect hardly binds it, and the energy and levels at a charge of +1 aren't counted. The hybrid ran only on its structures, so a level beside a charge of +1 isn't settled here either.", "A carrier is widely spread in the hybrid. In so small a cell its exchange with itself and the size correction then make its level too deep, so that isn't settled.", "As the Fermi level rises through the gap, the defect's charge seems to go from +1 to 0. (+1/0) isn't settled, and came out 0.06 eV above the valence-band top and 3.59 eV below the conduction-band bottom. No negative state was found to be stable in the gap (though the crossing (0/−1) lies only 0.20 eV inside the conduction band).", "Counting from the valence-band top, the study from r²SCAN's energies, in the same gap, has (+1/0) at 0.28 eV. That study's energy at a charge of +1 isn't plain r²SCAN's, whose self-interaction tends to spread a carrier. The trapped hole's energy is taken from its orbital, as calculated in the same structure without that carrier. Not all of that study's levels are settled.", "At a charge of 0, it has 5 N at 2.35 to 2.74 Å and 2 Si at 2.74 Å, where Mg had 4 N at 2.14 Å and 2 Si at 2.59 Å, and lies 0.6 Å off the site. At a charge of +1, with one unpaired electron and 60% of the atoms' spin on two N, it has 5 N at 2.34 to 2.67 Å and 2 Si at 2.75 Å, where Mg had 4 N at 2.14 Å and 2 Si at 2.59 Å, and lies 0.7 Å off the site.", "At a charge of +1 a carrier has a wide orbital, which in so small a cell gains up to 0.12 eV too much by exchange with itself, so it may be bound that much less.", "HSE06 often makes so wide a gap too narrow, by a few tenths of an eV or, in the widest, by over 2 eV, so levels may lie further from one edge or both than is given, and one just inside the true gap may be missed."], "on_the_method": {"known_error": "This sort of defect wasn't checked systematically, but donors' levels deeper than 0.1 eV were 0.3 eV from measured ones on average, and anion vacancies' 0.5 eV."}}, "run_times": {"this_property": ["Our DFT code, r²SCAN single point (26 atoms, 32 k-points): 11 s on 4 vCPUs (AMD EPYC).", "Our DFT code, HSE06 single point with band energies (26 atoms, 3×3×3 k-mesh, bands at 4 k-points): 97 s on 16 vCPUs (AMD EPYC).", "Our DFT code, r²SCAN single point with band energies (26 atoms, 63 k-points, bands at 4 k-points): 18 s on 4 vCPUs (AMD EPYC).", "Our DFT code, r²SCAN DFPT Γ-point phonons, permittivity and Born charges with their ground state (26 atoms, 32 k-points, further k-points of its own for the field's response): 43 s on 16 vCPUs (AMD EPYC).", "pydefect, finite-size charge corrections, 29 runs: 2 to 9 s each on 4 vCPUs (AMD EPYC), summing to 94 s.", "Its runs, timed or not, include those on the perfect crystal, and the semilocal search for the defect's structures."]}}